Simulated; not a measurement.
{"formula": "Ca2SnN", "space_group": "P2_1/m", "property": "plasma frequency and Fermi velocity", "method": {"name": "r²SCAN", "program": "The DFT code and BoltzTraP2 26.3.1", "known_error": "In our tests on 28 metals, its plasma frequencies missed the measured ones by 13% in the median and were mostly too high, most of all in the magnets Fe and FeSn, at 1.7 and 2.6 times the measured."}, "notes": ["BoltzTraP2 interpolated the bands from 2988 irreducible k-points. The sums over the Fermi surface are at 300 K, without spin–orbit coupling. The plasma frequency is Drude's, unscreened. All electrons are taken to have one mean free path λ, which isn't calculated. Correlations that make electrons heavier are left out.", "These are the figures of the magnetic order that is given, and can change much with that order."], "values": {"plasma_frequency_eV": 3.0, "rms_fermi_velocity_1e5_m_per_s": 7.16, "resistivity_times_mean_free_path_1e-16_ohm_m2": 43.4, "lowest_plasma_frequency_eV": 0.2, "highest_plasma_frequency_eV": 4.42, "resistivity_times_mean_free_path_along_best_axis_1e-16_ohm_m2": 20.6, "resistivity_times_mean_free_path_along_worst_axis_1e-16_ohm_m2": null}, "structure": {"cell": {"a": 6.179, "b": 3.59, "c": 8.534, "beta": 104.68}, "sites": [["Ca", "2e", 0.0266, 0.25, 0.3448], ["Ca", "2e", 0.4643, 0.25, 0.6456], ["Sn", "2e", 0.3044, 0.25, 0.0083], ["N", "2e", 0.755, 0.25, 0.5061]], "relaxed_in": "r²SCAN", "starting_structure": "a calculated one from the Alexandria database"}, "ground_state": {"method": "r²SCAN", "program": "dft", "energy_above_hull_meV_per_atom": 64, "magnetic_order": "antiferromagnetic"}, "notes_on_the_results": {"notes": ["The plasma frequency is 4.42 eV along b, 2.72 along a and 0.20 normal to the ab plane, with a root mean square of 3.00. On their own k-mesh, these sums have 0.15 states per eV and atom at the Fermi level.", "The resistivity times λ is 20.6 × 10⁻¹⁶ Ω m² along b, 49.2 along a and 5800 normal to the ab plane, with a harmonic mean of 43.4. A product of over 999 isn't given as a value, since it is only rough, and the k-mesh's noise can make it far too low.", "The remaining notes are on the crystal's structure and ground state.", "Another structure of this formula, one from Alexandria in space group Cmcm, lies 50 meV per atom below the crystal.", "Each spin is spread over several atoms or lies between them. The spin density's absolute value adds up to 0.49 μB per formula unit, and the moments within atomic spheres, without their signs, to 0.16. The state that counts as parallel spins has a net moment of 0.50 μB per formula unit. DFT often gives a metal weak moments that the real one lacks, so this one's may not be real.", "Another opposed order of its spins, which wasn't relaxed, may lie as low, and would have somewhat different moments and bands."]}, "run_times": {"this_property": ["r²SCAN single point with band energies (16 atoms, 240 k-points, bands at 63 k-points, spin-polarised): 4.5 min on 4 vCPUs (Intel Xeon).", "r²SCAN single point with band energies, 12 runs (16 atoms, 240 k-points, spin-polarised): from 42 s (bands at 165 k-points) to 12 min (bands at 747 k-points) on 16 vCPUs (Intel Xeon), summing to 40 min.", "BoltzTraP2, band interpolation and Boltzmann transport, 5 runs (16 atoms, 10 bands): from 5 s (63 irreducible k-points) to 54 s (2,988 irreducible k-points) on 4 vCPUs, summing to 92 s.", "Together these used 11 vCPU-hours."]}}